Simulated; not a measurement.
{"formula": "Ba2BiCoO5", "space_group": "Cmc2_1", "property": "magnetic ground state among collinear orders", "method": {"name": "r²SCAN+U (U = 2.3 eV on Co)", "program": "dft", "known_error": "On oxides and halides with a U in our tests, it told rightly whether a magnet has a net moment or is an antiferromagnet in 158 of 184, missed measured ordered moments by 0.3 μB on average, and gave an order to 10 of 11 that really have none. Its competing phases and elements may have used any of our builds. Put on one zero, their energies agreed within 0.13 meV per atom in nine of ten, but about one magnetic run in fifty ended in another state."}, "notes": ["The moments are spins alone, and a site's is that within a sphere whose radius is about 0.4 of its atom's shortest bond.", "A label such as O3 counts that element's sites, in the structure's order.", "The values with spin–orbit coupling rest on a further run, with no atom moved and the spins started along c. All the others leave it out.", "In our tests on oxides, the gap in r²SCAN with a U missed measured ones by 0.5 eV on average, and was about as often too wide as too narrow."], "caution": "Some of these results are doubtful; see the notes after them.", "structure": {"cell": {"a": 3.574, "b": 14.265, "c": 12.275}, "sites": [["Ba", "4a", 0, 0.0817, 0], ["Ba", "4a", 0, 0.1565, 0.3062], ["Bi", "4a", 0, 0.1964, 0.5827], ["Co", "4a", 0, 0.4542, 0.2425], ["O", "4a", 0, 0.0151, 0.6889], ["O", "4a", 0, 0.2625, 0.9626], ["O", "4a", 0, 0.3273, 0.2088], ["O", "4a", 0, 0.334, 0.6371], ["O", "4a", 0, 0.4875, 0.874]], "relaxed_in": "r²SCAN+U (U = 2.3 eV on Co)", "starting_structure": "a calculated one from the Alexandria database"}, "values": {"magnetic_order": "antiferromagnetic", "kind_of_order_is_decided_in_this_method": true, "net_moment_μB_per_formula_unit": 0.0, "site_moments_μB": {"Co": [2.75, -2.75], "O3": [0.19, -0.19], "O5": [0.25, -0.25]}, "with_spin_orbit": {"sizes_of_spin_moments_μB": {"Co": 2.74, "O": {"from": 0.0, "to": 0.25}}}, "without_it_on_the_same_k_points": {"sizes_of_spin_moments_μB": {"Co": 2.75, "O": {"from": 0.0, "to": 0.25}}}, "list_of_orders": [{"order": "the ground state's order (spins opposed in all of the Co–Co pairs at 3.57 Å, all at 6.29 Å and half at 7.38 Å)", "energy_meV_per_magnetic_atom": -52}, {"order": "spins opposed in all of the Co–Co pairs at 3.57 Å, half at 6.29 Å and half at 7.38 Å", "energy_meV_per_magnetic_atom": -52}, {"order": "spins opposed in all of the Co–Co pairs at 3.57 Å, none at 6.29 Å and half at 7.38 Å", "energy_meV_per_magnetic_atom": -51}, {"order": "spins opposed in half of the Co–Co pairs at 3.57 Å, all at 6.29 Å and 3/4 at 7.38 Å", "energy_meV_per_magnetic_atom": -29}, {"order": "parallel spins", "energy_meV_per_magnetic_atom": 0}]}, "ground_state": {"method": "r²SCAN+U", "program": "dft", "energy_above_hull_meV_per_atom": 76}, "notes_on_the_results": {"notes": ["By their coarse meshes of k-points, the list's energies can be several meV off.", "Spins are opposed in all of the Co–Co pairs at 3.57 Å. The spins form alternating (112) layers, 3.0 Å apart.", "This is the lowest state found from 11 collinear starts. The list's distances and energies, per Co, are from rougher runs with fewer k-points, on the structure relaxed from parallel spins. With the two compared states relaxed and with the full k-points, this state lies 62 meV per Co below parallel spins. The list leaves out further states, from −0.4 up.", "The electrons with a U may settle in several states, and this is the lowest that a search found in this cell."]}}